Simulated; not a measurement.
{"formula": "SrCa2Ag4", "space_group": "Immm", "property": "plasma frequency and Fermi velocity", "method": {"name": "r²SCAN", "program": "The DFT code and BoltzTraP2 26.3.1", "known_error": "In our tests on 28 metals, its plasma frequencies missed the measured ones by 13% in the median and were mostly too high, most of all in the magnets Fe and FeSn, at 1.7 and 2.6 times the measured."}, "notes": ["BoltzTraP2 interpolated the bands from 507 irreducible k-points. The sums over the Fermi surface are at 300 K, without spin–orbit coupling. The plasma frequency is Drude's, unscreened. All electrons are taken to have one mean free path λ, which isn't calculated. Correlations that make electrons heavier are left out."], "values": {"plasma_frequency_eV": 4.3, "rms_fermi_velocity_1e5_m_per_s": 6.59, "resistivity_times_mean_free_path_1e-16_ohm_m2": 19.0, "lowest_plasma_frequency_eV": 3.56, "highest_plasma_frequency_eV": 4.87, "resistivity_times_mean_free_path_along_best_axis_1e-16_ohm_m2": 15.1, "resistivity_times_mean_free_path_along_worst_axis_1e-16_ohm_m2": 26.7}, "structure": {"cell": {"a": 4.101, "b": 4.618, "c": 19.817}, "sites": [["Sr", "2a", 0, 0, 0], ["Ca", "4j", 0.5, 0, 0.3116], ["Ag", "4i", 0, 0, 0.4306], ["Ag", "4j", 0.5, 0, 0.1487]], "relaxed_in": "r²SCAN", "starting_structure": "a calculated one from the Alexandria database"}, "ground_state": {"method": "r²SCAN", "program": "dft", "energy_above_hull_meV_per_atom": 10, "magnetic_order": "none"}, "notes_on_the_results": {"notes": ["The plasma frequency is 4.87 eV along b, 4.39 along c and 3.56 along a, with a root mean square of 4.30. On their own k-mesh, these sums have 0.44 states per eV and atom at the Fermi level.", "The resistivity times λ is 15.1 × 10⁻¹⁶ Ω m² along b, 18.5 along c and 26.7 along a, with a harmonic mean of 19.0."]}, "run_times": {"this_property": ["r²SCAN single point with band energies (7 atoms, 240 k-points, bands at 76 k-points): 20 s on 4 vCPUs (AMD EPYC).", "r²SCAN single point with band energies, 4 runs (7 atoms, 240 k-points): from 11 s (bands at 214 k-points) to 20 s (bands at 320 k-points) on 16 vCPUs (AMD EPYC), summing to 62 s.", "BoltzTraP2, band interpolation and Boltzmann transport, 3 runs (7 atoms): from 11 s (5 bands, 76 irreducible k-points) to 14 s (6 bands, 507 irreducible k-points) on 4 vCPUs (AMD EPYC), summing to 37 s.", "Together these used 20 vCPU-minutes."]}}